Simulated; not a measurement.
{"formula": "Ba2N2F", "space_group": "C2/c", "property": "lattice thermal conductivity", "of": {"temperature_K": 600}, "method": {"name": "the phonons' Boltzmann equation with three-phonon, four-phonon and isotope scattering but none by electrons, and wave-like tunnelling between branches, on forces from r²SCAN", "program": "The DFT code, phono3py 4.13 and FourPhonon 1.3, with our own scripts for the force constants", "known_error": "In our tests near 300 K, some in PBEsol, crystals that were too anharmonic for this method or had imaginary modes came out at 0.3 to 4 times the measured value."}, "notes": ["The crystal is taken as perfectly ordered, and any mixing of its elements on one kind of site, as in a solid solution, would usually lower the conductivity, and greatly if their masses differ widely.", "In r²SCAN the crystal has no gap, or one of under 0.1 eV. Heat that electrons carry, which is most of a good metal's, is left out, and so is their scattering of phonons. In our test, InAs, InSb and black phosphorus, whose calculated gaps are under 0.1 eV, came within 13% of their measured conductivities. Cu, TiC and θ-TaN came within 15% of the lattice's part in published calculations that have that scattering, but W was 4 times as high. Al was about 2 to 3.5 times as high as published even without it. TiN, HfN, TaC and NbC, which were checked for their high values, were 4 to 9 times as high as published lattice parts.", "The supercells' electrons are smeared by 0.2 eV, which weakens any anomaly that comes from the Fermi surface.", "Wavevectors q are in the reciprocal axes of the conventional cell."], "caution": "Some of these results are doubtful; see the notes after them.", "structure": {"cell": {"a": 13.893, "b": 4.199, "c": 7.015, "beta": 104.2}, "sites": [["Ba", "8f", 0.1284, 0.2062, 0.1427], ["N", "8f", 0.2222, 0.3559, 0.5251], ["F", "4e", 0, 0.7467, 0.25]], "relaxed_in": "r²SCAN", "starting_structure": "a calculated one from the Alexandria database"}, "values": {"conductivity_W_per_m_K": null}, "ground_state": {"method": "r²SCAN", "program": "dft", "energy_above_hull_meV_per_atom": 15, "magnetic_order": "none"}, "notes_on_the_results": {"notes": ["The conductivity isn't settled, since the calculation gives its phonons a mean width of 10.2% of their frequencies, which is too wide for the method, whose limit is 8%. That width may be the method's error, since the crystal has stiff bonds, with phonons up to 1307 cm⁻¹, and where such bonds swing, as in a molecular ion, this method can overstate four-phonon scattering. Without four-phonon scattering, whose calculated rates are unsure once they are so high, the mean width would be 3.9%. The fitted force constants give no imaginary phonon.", "The solution itself came to 0.86 W/(m K), as a mean over directions. That and the figures below may be far off, and count as no values. In our tests, crystals that were too anharmonic mostly came out at 0.4 to 0.9 times their measured conductivities, but CuI at 4 times. The force constants were fitted to the forces in 142 randomly displaced supercells, without the long-range forces of Born charges, which need a gap.", "By direction, the solution came to 0.52 W/(m K) along a, 0.97 along b and 1.09 along c, and its principal values are 0.51, 0.97 and 1.10. The lowest lies 4° from the normal to b and c.", "The heat capacity is 1.97 MJ/(m³ K). In displacements as large as classical thermal motion's, the cubic forces are 28% of the harmonic ones. The strongest bonds set that figure, which says little of a loosely held atom. Over all the modes, most of which carry little heat, the phonons' widths are on average 10.2% of their frequencies, and would be 3.9% without four-phonon scattering. Four-phonon collisions make 34% of the scattering of those that carry the heat.", "Half of the heat is carried by phonons below 50 cm⁻¹, and nine tenths below 129, in a spectrum that reaches 1307 and whose widest gap runs from 465 to 1172. Half is carried by free paths of over 4.8 nm, in modes that hold 2.2% of the heat capacity. Half is carried by phonons that are faster than 1.8 km/s, and half by those that live longer than 2.4 ps. These medians follow whichever modes still carry the heat, so more scattering can raise them. Those figures are of the mean over directions. In the worst one, half of the heat is carried by modes that hold 0.47% of the heat capacity, and the carriers' velocities have a median component that way of 1.1 km/s, and their lifetimes a median of 3.6 ps. In the best, those are 1.2%, 1.5 km/s and 2.5 ps.", "By frequency, in steps of 50 cm⁻¹ from zero, the shares of the heat are 50, 34, 7, 0, 0, 0, 2 and 4%, with 3% above 400. By branch, counted from the lowest at each wavevector, the first 6 carry 25, 25, 22, 3, 2 and 2%, and the other 24 together 22%.", "These are the 8 modes with the largest shares of the heat on this mesh of 910 wavevectors, each with its number of equivalent wavevectors, its frequency, speed and lifetime, and their joint share: branch 3 at q = (1/5, 0, 0), ×2, 17 cm⁻¹, 3.5 km/s, 24 ps, 2.6%; branch 2 at q = (0, 1/13, 0), ×2, 12 cm⁻¹, 1.9 km/s, 46 ps, 2.1%; branch 3 at q = (1/5, 0, −1/7), ×2, 27 cm⁻¹, 3.6 km/s, 11 ps, 1.9%; branch 1 at q = (1/5, 1/13, −1/7), ×4, 18 cm⁻¹, 1.9 km/s, 21 ps, 1.5%; branch 2 at q = (0, 0, 1/7), ×2, 15 cm⁻¹, 2.1 km/s, 21 ps, 1.3%; branch 1 at q = (0, 0, 1/7), ×2, 13 cm⁻¹, 1.9 km/s, 22 ps, 1.1%; branch 2 at q = (1/5, 1/13, 0), ×4, 17 cm⁻¹, 2.1 km/s, 12 ps, 1.1%; branch 3 at q = (0, 1/13, 0), ×2, 21 cm⁻¹, 3.4 km/s, 7.4 ps, 1.1%. The modes nearest Γ also stand for the longer waves that the mesh misses, so their shares, and those of the lowest frequencies, depend on the mesh. The four-phonon rates are sampled at random, so the lifetime and share of a mode that is scattered mostly that way can be far off.", "It would be 52% higher without four-phonon scattering, the same with one isotope of each element, and the same by relaxation times, which treat every collision as resisting the flow. Tunnelling between modes gives 19% of it, or 0.16 W/(m K), which is left out of the shares of the heat above. Our own correction for the longest sound waves, which phono3py's mesh samples poorly, gives 7% of the conductivity. In grains of 100 nm, whose walls scatter every phonon, it is 0.79 W/(m K), or 92% as much. That includes 0.16 W/(m K) of tunnelling, which was calculated again with the walls' scattering added to the modes' widths. Of the heat in those grains, tunnelling aside, half is carried below 53 cm⁻¹ and nine tenths below 218, and the lowest three branches carry 68%. With tunnelling, the conductivity within such a grain is 0.47 W/(m K) along a, 0.90 along b and 1.00 along c. Tunnelling isn't calculated again for the mean values without four-phonon scattering and with one isotope of each element, but is held at 0.16 W/(m K).", "By the fitted force constants, the lowest optical mode at Γ is 66 cm⁻¹, with 98% of its kinetic energy on Ba; and the lowest mode of the waves that double the cell, at the zone-boundary point q = (1, 0, 0), is 33 cm⁻¹, moving the atoms mostly along b, with 91% of its kinetic energy on Ba. Under 40 cm⁻¹ the fit can be off by tens of cm⁻¹, and can hide a weak instability. A mode can be low because its atoms are heavy, so these shares needn't show which atom is held most loosely.", "At 600 K its phonons are strongly damped. Heat then also shifts their frequencies, which is left out, and can change the value by a third or more. The widths and the four-phonon share may be too high, and the conductivity too low, since the crystal has stiff bonds, with phonons up to 1307 cm⁻¹, and where such bonds swing, as in a molecular ion, this method can overstate four-phonon scattering.", "A separate calculation of its harmonic spectrum, by frozen waves, found no imaginary mode at its own wavevectors."]}, "run_times": {"this_property": ["Drawing of randomly displaced supercells: 1 s on 4 vCPUs (AMD EPYC).", "r²SCAN single point, 146 runs: from 11 s (30 atoms, 3×3×3 k-mesh) to 59 s (50 atoms, 36 k-points) on 16 vCPUs, summing to 52 min.", "phono3py and FourPhonon, phonon Boltzmann transport with three-phonon scattering and randomly sampled four-phonon processes, after a fit of force constants to given forces (10 atoms, 910 three-phonon q-points): 3.3 min on 16 vCPUs (Intel Xeon).", "Together these used 15 vCPU-hours."]}}